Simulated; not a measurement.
{"film": "organosilicate glass (SiCOH) with two methyl groups to three Si", "guest": "Rb", "charge": "+1", "method": "Plane-wave PAW DFT in our DFT code, at Γ, in fixed periodic cells with one added atom of the guest. Many starts were proposed by a learned potential, and r²SCAN found every structure here, with a cutoff of 330 eV, coarse grids and a held total spin. Energies are single points at those structures, with a free spin and the program's search for lower electronic states, in r²SCAN, r²SCAN+rVV10 and PBEsol at 570 eV, and in HSE06 and DD-PBE0 at 510 eV. (The cutoffs are smooth, and the program's warnings quote their upper ends, 10% higher.) Another method may prefer another site, spin or path than r²SCAN's. DD-PBE0 is PBE0 with 1/ε∞ of exact exchange, here 0.48. A full shell with a wide gap was tested for a magnetic state only in r²SCAN. There is no spin–orbit coupling, and no thermal or zero-point term. A cell's highest filled and lowest empty Kohn–Sham levels are given where they lie at the guest, shifted for its images, which can put them outside the gap.", "cells": "The film is modelled by 5 periodic cells, with no surface, which were chosen from 12 for a low energy and a wide gap. Each was built from chosen groups, with no dangling bond, by Wooten, Winer and Weaire's bond switching on our own rough springs, at a chosen 1.45 g/cm³, so its chemistry is assumed, and a deposited film has more defects. The learned potential PET-MAD-S 1.6 then relaxed each, with or without a brief anneal, and kept whichever of 50 or more local disturbances lowered it, and r²SCAN+rVV10 relaxed it to zero stress. This record uses 4 of them.", "check_against_measurements": "This film and charge haven't been checked. In the method's main check, which it missed, singly charged ions' barriers in SiO₂ and As₂Se₃ were about a quarter too low. Six looser comparisons were from 56% too low to 31% too high, and four disputed or doubtful measurements were missed by factors of 2 to 9.", "known_errors": "Cells' barriers scatter by a median 21% of their mean. A missed chain leaves a barrier too high, and a missed site too low. Searched twice as hard from another seed, 11 barriers under 2.8 eV moved by a mean of 7% (37% at worst). Higher ones are usually too high: 11 moved by a mean of 12% (39% at worst), mostly downwards. The RPA, at r²SCAN's structures, differed from 113 full shells' barriers by a mean of 4%, and VASP's r²SCAN from 14 barriers by 1%. In cells four times as large, 9 barriers at charge +1 moved by a mean of 1.4%, and 3 other saddles weren't found again. Real films have rarer and deeper traps, and other defects, than a few small cells do.", "film_alone": {"atoms_in_a_cell": {"Si": 27, "C": 18, "O": 45, "H": 54}, "density_g_per_cm3": 1.6, "r²SCAN_permittivity_at_Γ_as_a_median_of_three_cells": {"static": 3.08, "optical": 2.09}, "gap_at_Γ_eV": {"r²SCAN": 6.3, "r²SCAN+rVV10": 6.16, "PBEsol": 5.66, "HSE06": 7.13, "DD-PBE0": 9.95}}, "definitions": "A cell's barrier is the highest top on the lowest chain of hops found that takes the guest from its lowest site to a site at least 10 Å away, and counts from the lowest site. The search, in r²SCAN, pulled the guest from the low sites in many directions, ran elastic bands between some of them, converged the saddles that mattered, and relaxed to both sides of each. The other methods were run only at the first site and r²SCAN's one or two highest tops, so they can miss their own highest. It's that atom's own barrier, with no field and no other defect. The charge is the whole cell's, and the barrier has no correction for its images. The film's strain energy is that of its atoms as they stand, with the guest taken away, over the untouched film. Its lasting change compares the last site with the first, each emptied and relaxed. Two of the film's atoms count as bonded up to 0.33 Å over their covalent radii's sum, unless both are Si, Ge, B or P and they share two or more N, O or C neighbours. A bond is listed as broken or made only if their distance also changes by over 0.5 Å, and a metal's contacts with metals, Si or Ge aren't listed.", "this_charge's_mean_energy_over_the_stablest_at_mid-gap_eV": {"r²SCAN": 0.0, "HSE06": 0.0}, "mean_barrier_eV": {"r²SCAN": 0.85, "r²SCAN+rVV10": 0.87, "PBEsol": 0.8, "HSE06": 0.86, "DD-PBE0": 0.85}, "methods_spread_percent_of_r²SCAN's": 8, "methods_agree_on_the_cells'_order": true, "rates": {"about": "log₁₀ of the rate a second of such a move, from each method's mean barrier, with an assumed prefactor of 10¹³ a second, no field, and the film and the charge unchanged. An error of 0.2 eV is 1.5 powers of ten at 400 °C.", "100 °C": {"r²SCAN": 1.5, "r²SCAN+rVV10": 1.2, "PBEsol": 2.2, "HSE06": 1.4, "DD-PBE0": 1.5, "r²SCAN's_slowest_and_fastest_cells": [0.3, 3.0]}, "400 °C": {"r²SCAN": 6.6, "r²SCAN+rVV10": 6.5, "PBEsol": 7.0, "HSE06": 6.6, "DD-PBE0": 6.6, "r²SCAN's_slowest_and_fastest_cells": [5.9, 7.5]}}, "by_cell": {"cell 1": {"search": "200 pulls and 16 bands met 69 sites and 24 converged saddles, in 9,031 force calls, of which the last 3,749 gained little or nothing.", "barrier_eV": {"r²SCAN": 0.93, "r²SCAN+rVV10": 0.94, "PBEsol": 0.82, "HSE06": 0.93, "DD-PBE0": 0.89}, "r²SCAN": {"lowest_site": {"film's_bonds_changed": "none", "neighbours_Å": "H 2.71, O 2.83, H 2.95, O 3.00, O 3.05, O 3.06, O 3.10, O 3.18, O 3.35, O 3.43", "guest's_Bader_charge_e": 0.9, "cell's_moment_μB": 0, "film's_strain_energy_eV": 0.38, "atoms_within_3.6_Å_of_the_guest_xyz": "H 0.05 1.67 2.13; O -1.58 -1.35 -1.92; H 2.70 0.09 1.18; O 2.56 0.24 -1.56; O 0.94 -1.57 -2.44; O -2.21 2.00 -0.67; O 0.15 3.00 -0.76; H 1.73 0.46 2.62; O 0.19 -1.81 2.60; H -1.69 1.38 2.43; C 2.45 -0.23 2.19; O -3.32 -0.32 -0.30; O 1.89 -2.73 0.85; C -0.82 1.98 2.72; Si 1.78 -1.96 2.29"}, "highest_top": {"distance_from_the_lowest_site_Å": 2.3, "film's_bonds_changed_since_then": "none", "neighbours_Å": "H 2.58, H 2.66, H 2.74, H 2.84, O 2.90, O 3.02, O 3.15, O 3.22", "guest's_Bader_charge_e": 0.91, "cell's_moment_μB": 0, "film's_strain_energy_eV": 0.86, "atoms_within_3.6_Å_of_the_guest_xyz": "H 1.62 -1.77 -0.94; H -2.65 0.04 -0.11; H 2.21 -1.44 0.73; H -2.32 0.14 1.63; O -0.80 2.67 0.77; C 1.97 -2.21 -0.01; C -2.82 0.63 0.79; O 1.60 1.20 -2.26; O -0.90 1.89 -2.36; O -0.57 -2.99 1.06; H 0.82 1.68 2.89; Si -2.42 2.43 0.60; Si 0.61 2.49 -2.48"}, "hops": [{"top_eV": 0.12, "neighbours_at_the_top_Å": "H 2.68, O 2.85, O 2.94, H 2.97, H 2.98, O 3.03, O 3.06, O 3.12, O 3.26, O 3.44", "next_site_eV": 0.0, "neighbours_there_Å": "H 2.71, O 2.84, H 2.94, O 3.00, O 3.04, O 3.06, O 3.11, O 3.19, O 3.35, O 3.43", "guest_moves_Å": 0.0, "film's_largest_move_Å": 1.8}, {"top_eV": 0.93, "neighbours_at_the_top_Å": "H 2.58, H 2.66, H 2.74, H 2.84, O 2.90, O 3.02, O 3.15, O 3.22", "next_site_eV": 0.47, "neighbours_there_Å": "H 2.64, H 2.82, O 2.85, H 2.85, H 2.91, H 2.96, O 2.98, O 3.06, O 3.19", "guest_moves_Å": 3.9, "film's_largest_move_Å": 2.2, "lesser_sites_passed": 2}, {"top_eV": 0.69, "neighbours_at_the_top_Å": "H 2.62, H 2.73, H 2.73, O 2.81, O 3.12", "next_site_eV": 0.44, "neighbours_there_Å": "H 2.72, O 2.84, H 2.86, O 2.88, O 2.91, O 2.94, H 2.98, H 3.02, O 3.09", "guest_moves_Å": 2.8, "film's_largest_move_Å": 1.2}, {"top_eV": 0.89, "neighbours_at_the_top_Å": "O 2.60, H 2.68, O 2.83, O 2.91, O 3.06, H 3.07", "next_site_eV": 0.68, "neighbours_there_Å": "O 2.73, H 2.74, H 2.76, H 2.83, O 2.93, H 2.98, H 3.04, O 3.10, O 3.46", "guest_moves_Å": 3.2, "film's_largest_move_Å": 0.7}, {"top_eV": 0.79, "neighbours_at_the_top_Å": "H 2.72, H 2.74, O 2.82, H 2.93, H 2.97, O 3.32", "next_site_eV": 0.49, "neighbours_there_Å": "O 2.86, H 2.91, H 2.95, O 3.01, O 3.12", "guest_moves_Å": 3.2, "film's_largest_move_Å": 1.8, "lesser_sites_passed": 1}], "film's_bonds_changed_at_the_end": "none", "lasting_change_in_the_film_eV": 0.0}}, "cell 2": {"search": "101 pulls and 4 bands met 42 sites and 12 converged saddles, in 6,599 force calls, of which the last 4,093 gained little or nothing.", "barrier_eV": {"r²SCAN": 0.94, "r²SCAN+rVV10": 0.95, "PBEsol": 0.91, "HSE06": 1.01, "DD-PBE0": 0.97}, "r²SCAN": {"lowest_site": {"film's_bonds_changed": "none", "neighbours_Å": "H 2.91, O 3.07, O 3.15, O 3.20, O 3.27, O 3.38, O 3.39", "guest's_Bader_charge_e": 0.93, "cell's_moment_μB": 0, "film's_strain_energy_eV": 0.22, "atoms_within_3.6_Å_of_the_guest_xyz": "H 0.64 2.65 1.02; O -0.26 -0.41 3.04; O 2.60 -1.60 0.77; O -2.86 1.41 0.28; O 1.38 0.86 -2.84; O -0.92 -0.25 -3.25; O -1.51 1.74 2.49; O 3.19 -0.35 -1.43"}, "highest_top": {"distance_from_the_lowest_site_Å": 7.9, "film's_bonds_changed_since_then": "none", "neighbours_Å": "H 2.71, H 2.74, O 2.95", "guest's_Bader_charge_e": 0.93, "cell's_moment_μB": 0, "film's_strain_energy_eV": 0.33, "atoms_within_3.6_Å_of_the_guest_xyz": "H 2.16 0.71 -1.48; H -2.58 -0.32 0.86; O -1.77 1.82 -1.50; H 2.62 -0.99 -1.10; H -0.57 -3.16 0.01; C 2.66 -0.19 -1.84; H 0.49 0.05 3.22; C -3.28 0.04 0.10; H 0.62 3.01 1.40; H -3.28 -0.65 -0.75; Si -2.99 1.80 -0.39"}, "hops": [{"top_eV": 0.4, "top_is": "a site with next to no barrier beside it", "neighbours_at_the_top_Å": "O 2.91, H 2.94, O 2.96, H 2.96, O 3.04", "next_site_eV": 0.0, "neighbours_there_Å": "H 2.92, O 3.07, O 3.15, O 3.22, O 3.28, O 3.38, O 3.39", "guest_moves_Å": 0.0, "film's_largest_move_Å": 1.8, "lesser_sites_passed": 1}, {"top_eV": 0.94, "neighbours_at_the_top_Å": "O 2.69, O 2.73, H 2.75, O 2.83, O 2.96, H 3.10", "next_site_eV": 0.61, "neighbours_there_Å": "H 2.80, H 2.80, O 2.81, O 2.82, O 2.83, H 2.88, H 2.92, H 2.93, O 3.20", "guest_moves_Å": 7.0, "film's_largest_move_Å": 0.7}, {"top_eV": 0.94, "neighbours_at_the_top_Å": "H 2.71, H 2.74, O 2.95", "next_site_eV": 0.56, "neighbours_there_Å": "H 2.88, H 2.90, O 2.91, O 3.00, O 3.04", "guest_moves_Å": 6.1, "film's_largest_move_Å": 2.1, "lesser_sites_passed": 3}, {"top_eV": 0.73, "neighbours_at_the_top_Å": "H 2.59, O 2.83, H 2.91, H 2.98, O 3.13, O 3.29", "next_site_eV": 0.7, "neighbours_there_Å": "H 2.66, H 2.85, O 2.90, O 2.93, O 3.08", "guest_moves_Å": 2.1, "film's_largest_move_Å": 1.5}], "film's_bonds_changed_at_the_end": "none", "lasting_change_in_the_film_eV": 0.0}}, "cell 3": {"search": "165 pulls and 8 bands met 62 sites and 16 converged saddles, in 8,751 force calls, of which the last 3,897 gained little or nothing.", "barrier_eV": {"r²SCAN": 0.74, "r²SCAN+rVV10": 0.78, "PBEsol": 0.7, "HSE06": 0.7, "DD-PBE0": 0.74}, "r²SCAN": {"lowest_site": {"film's_bonds_changed": "none", "neighbours_Å": "H 2.84, O 2.85, O 2.94, O 3.00, O 3.04, O 3.09, O 3.13, O 3.42", "guest's_Bader_charge_e": 0.91, "cell's_moment_μB": 0, "film's_strain_energy_eV": 0.34, "atoms_within_3.6_Å_of_the_guest_xyz": "H 0.29 1.76 -2.21; O 0.17 -1.29 2.54; O -2.57 0.50 -1.34; O 0.65 -2.87 0.60; O 2.19 2.10 0.22; O 2.77 0.14 -1.35; O -1.64 2.40 1.14; H 2.66 -0.61 1.69; H -2.90 -0.61 1.59; C -0.50 1.59 -2.94; O -1.44 0.66 3.03; H -2.76 -1.97 0.47; H -0.36 0.61 -3.39; Si 3.35 1.00 -0.06"}, "highest_top": {"distance_from_the_lowest_site_Å": 4.0, "film's_bonds_changed_since_then": "none", "neighbours_Å": "H 2.82, H 2.87, H 2.94, O 3.01, H 3.03, O 3.04, O 3.07", "guest's_Bader_charge_e": 0.92, "cell's_moment_μB": 0, "film's_strain_energy_eV": 0.5, "atoms_within_3.6_Å_of_the_guest_xyz": "H 1.73 -2.22 -0.05; H -0.35 2.14 -1.88; H 0.85 -2.38 1.51; O -0.74 2.47 1.55; H 1.56 2.53 -0.56; O -2.72 0.87 1.04; O 1.70 -0.33 -2.54; H -1.12 0.86 -2.84; C 1.79 -2.58 0.98; C -0.35 1.63 -2.84"}, "hops": [{"top_eV": 0.74, "neighbours_at_the_top_Å": "H 2.82, H 2.87, H 2.94, O 3.01, H 3.03, O 3.04, O 3.07", "next_site_eV": 0.5, "neighbours_there_Å": "O 2.86, H 2.87, H 2.90, H 2.93, H 2.98, O 3.04, H 3.06, O 3.17, O 3.20", "guest_moves_Å": 5.6, "film's_largest_move_Å": 1.0, "lesser_sites_passed": 1}, {"top_eV": 0.64, "neighbours_at_the_top_Å": "H 2.69, O 2.89, H 2.90, O 2.98, O 3.19, O 3.38, O 3.42", "next_site_eV": 0.16, "neighbours_there_Å": "H 2.90, H 2.93, O 3.01, O 3.07, O 3.09, O 3.12, O 3.30", "guest_moves_Å": 6.6, "film's_largest_move_Å": 2.8, "lesser_sites_passed": 3}, {"top_eV": 0.53, "top_is": "the highest point of a pull or a band, as no saddle converged", "neighbours_at_the_top_Å": "H 2.78, O 2.81, O 2.91, H 3.01", "next_site_eV": 0.16, "neighbours_there_Å": "H 2.92, H 2.95, O 2.98, O 3.07, O 3.13, O 3.15, O 3.34, O 3.39", "guest_moves_Å": 0.1, "film's_largest_move_Å": 1.9, "lesser_sites_passed": 2}, {"top_eV": 0.72, "neighbours_at_the_top_Å": "H 2.77, H 2.83, H 2.95, H 3.00, O 3.01, O 3.01, H 3.06", "next_site_eV": 0.33, "neighbours_there_Å": "O 2.88, O 2.92, O 2.96, H 3.02, H 3.03, O 3.08, H 3.10, O 3.25", "guest_moves_Å": 5.0, "film's_largest_move_Å": 3.7, "lesser_sites_passed": 2}], "film's_bonds_changed_at_the_end": "none", "lasting_change_in_the_film_eV": 0.0}}, "cell 4": {"search": "193 pulls and 5 bands met 68 sites and 25 converged saddles, in 7,707 force calls, of which the last 4,040 gained little or nothing.", "barrier_eV": {"r²SCAN": 0.79, "r²SCAN+rVV10": 0.82, "PBEsol": 0.78, "HSE06": 0.8, "DD-PBE0": 0.82}, "r²SCAN": {"lowest_site": {"film's_bonds_changed": "none", "neighbours_Å": "O 2.93, O 2.94, O 3.03, O 3.03, O 3.10", "guest's_Bader_charge_e": 0.92, "cell's_moment_μB": 0, "film's_strain_energy_eV": 0.29, "atoms_within_3.6_Å_of_the_guest_xyz": "O 1.74 1.73 1.61; O 0.08 -0.24 -2.92; O -1.42 -1.99 -1.78; O -1.48 -2.54 0.73; O -1.53 2.70 0.13; H -3.13 0.07 0.58; H 3.20 -0.91 0.66; O 1.06 -3.22 0.90"}, "highest_top": {"distance_from_the_lowest_site_Å": 9.9, "film's_bonds_changed_since_then": "none", "neighbours_Å": "H 2.80, H 2.81, O 2.86, H 2.97, O 3.04", "guest's_Bader_charge_e": 0.93, "cell's_moment_μB": 0, "film's_strain_energy_eV": 0.27, "atoms_within_3.6_Å_of_the_guest_xyz": "H 0.76 -1.10 -2.46; H 2.07 0.01 -1.90; O 1.24 -1.19 2.29; H -1.85 -0.39 2.29; O 2.16 -2.14 0.12; C 1.84 -0.95 -2.37; H -0.01 1.57 -2.92; C -1.50 -1.14 3.00"}, "hops": [{"top_eV": 0.09, "neighbours_at_the_top_Å": "O 2.94, O 2.95, O 3.04, O 3.04, O 3.12, O 3.45", "next_site_eV": -0.01, "neighbours_there_Å": "O 2.89, O 2.96, O 2.97, O 3.04, O 3.06, H 3.11, O 3.43", "guest_moves_Å": 0.2, "film's_largest_move_Å": 2.0, "lesser_sites_passed": 2}, {"top_eV": 0.09, "neighbours_at_the_top_Å": "O 2.80, O 2.85, O 3.02, O 3.05, H 3.07, O 3.12", "next_site_eV": 0.0, "neighbours_there_Å": "O 2.93, O 2.96, O 3.01, O 3.06, O 3.12", "guest_moves_Å": 0.1, "film's_largest_move_Å": 1.8, "lesser_sites_passed": 3}, {"top_eV": 0.76, "neighbours_at_the_top_Å": "H 2.78, O 2.81, H 2.82, H 2.83, O 2.84, O 3.00, O 3.11", "next_site_eV": 0.66, "neighbours_there_Å": "O 2.87, H 2.92, H 2.92, O 2.94, H 2.99, O 3.01, H 3.08, H 3.09, O 3.21", "guest_moves_Å": 5.1, "film's_largest_move_Å": 1.5}, {"top_eV": 0.76, "neighbours_at_the_top_Å": "H 2.73, H 2.92, H 2.97, O 3.01, H 3.02, O 3.07, O 3.31", "next_site_eV": 0.68, "neighbours_there_Å": "H 2.80, H 2.90, O 2.90, O 2.96, H 3.00, H 3.02", "guest_moves_Å": 3.1, "film's_largest_move_Å": 1.8, "lesser_sites_passed": 1}, {"top_eV": 0.79, "neighbours_at_the_top_Å": "H 2.80, H 2.81, O 2.86, H 2.97, O 3.04", "next_site_eV": 0.36, "neighbours_there_Å": "O 2.86, H 2.88, O 2.92, O 2.98, O 3.23, O 3.29, O 3.31, O 3.33", "guest_moves_Å": 6.0, "film's_largest_move_Å": 1.1, "lesser_sites_passed": 1}], "film's_bonds_changed_at_the_end": "none", "lasting_change_in_the_film_eV": 0.0}}}, "run_times": ["further relaxations at one charge, in r²SCAN at the searches' cutoff, in our DFT code, 4 runs (145 atoms): 690 to 1,528 s each on 8 vCPUs (AMD EPYC, AMD EPYC 9755, Intel Xeon).", "a stretch of the search for hops, in r²SCAN at the searches' cutoff, in our DFT code, 8 runs (145 atoms): 1,538 to 7,686 s each on 16 vCPUs (AMD EPYC, Intel Xeon, Intel Xeon 6975P-C).", "single points in r²SCAN, with the search for lower states, in our DFT code, 12 runs (144 to 145 atoms): 116 to 361 s each on 8 vCPUs (AMD EPYC, Intel Xeon).", "single points in r²SCAN, then r²SCAN+rVV10, then PBEsol, with the search for lower states, in our DFT code, 12 runs (145 atoms): 64 to 216 s each on 8 vCPUs (AMD EPYC, Intel Xeon).", "single points in HSE06, then DD-PBE0, with the search for lower states, in our DFT code, 12 runs (145 atoms): 16 to 22 s each on one H100.", "relaxations of the film with the guest taken out, in r²SCAN at the searches' cutoff, in our DFT code, 4 runs (144 atoms): 127 to 497 s each on 4 vCPUs (AMD EPYC, Intel Xeon)."]}